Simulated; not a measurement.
{"material": "amorphous La₁O₀.₉₁N₀.₃₉ on GaN", "family": "amorphous insulators on GaN and silicon carbide", "design": {"channel": "GaN", "host": "La", "guest": null, "share": 0.3, "nitrogen": 0.3}, "what": "one periodic stack of amorphous La₁O₀.₉₁N₀.₃₉ and GaN(0001), with two interfaces", "formula": "Ga120La43H18N139O45", "method": "Quenched from the melt with the learned potential PET-MAD, and partly relaxed in r²SCAN with the channel's inner planes held. The barriers use this stack's line-up, HSE06 edges for the channel, and dielectric-dependent PBE0 edges for the vibrating glass. The channel is two mirrored halves, whose backs are capped with hydrogen and face each other across a gap.", "check_against_measurements": {"summary": "Barriers for holes were compared with 18 photoemission values from three groups, mostly of simple oxides on GaN. A change of insulator within one group's values was 0.63 eV off, against 1.03 eV for predicting no change, but among the metal oxides alone it was hardly better than predicting no change. Barriers for electrons failed the same check (1.6 eV off, no better than no change), and oxynitrides, the interface's own dipole and the other properties are unchecked.", "properties": {"barrier for holes": {"bar": "missed, with an error in a change of 0.63 eV, where 0.5 was allowed and predicting no change gives 1.03", "least_change_taken_as_resolved": "0.65 eV"}}, "failed": {"barrier for electrons": "an error in a change of 1.63 eV, against a bar of 0.50 and 1.60 for predicting no change"}}, "known_limit": "Against 12 measured cases on GaN and SiC, ten of this method's conduction edges were within about 0.8 eV, as often high as low. MgO's was about 3 eV too low, and that of an oxide of Al and Ti 1.5 eV too high. So a change in the barrier for electrons between insulators was no better than predicting none.", "caveats": ["By our own rule, a cell is partly crystallised if its cations' strongest Bragg peak is over half a perfect crystal's. Glassy ones have 0.15 to 0.4 of it, and some lie between.", "The hybrid's gaps of these glasses can miss those of real films by about 2 eV either way. Silica's is 9.9 eV against a measured 8.9 (Afanas'ev and Stesmans, 2000), and MgO's barriers on GaN are 2.3 eV for holes and 0.1 for electrons, against a measured 1.2 and 2.8 (Supardan and colleagues, 2019)."], "against_photoemission": "This very pair wasn't compared. In the check's La₂O₃ on GaN, the barrier for holes is 0.97 eV below one group's measured value. Nitrogen moves the valence edge, and this design may miss by another amount.", "quench_ps": 13.8, "partly_crystallised": false, "strongest_bragg_peak_of_the_cations": 0.464, "barriers_ev": {"electrons": 0.662, "holes": -1.018}, "r2scan_gap_at_one_k_point_ev": 1.189, "largest_force_left_ev_angstrom": 0.412, "structure_from_learned_potential": {"lattice_angstrom": [[9.567, 5.524, 0.0], [-9.567, 5.524, 0.0], [0.0, 0.0, 50.298]], "sites_fractional": [["Ga", 0.983, 0.4793, 0.5599], ["Ga", 0.16, 0.8298, 0.5503], ["Ga", 0.0001, 0.0181, 0.5583], ["Ga", 0.1771, 0.3342, 0.5493], ["Ga", 0.3327, 0.6593, 0.5625], ["Ga", 0.3294, 0.1541, 0.5601], ["Ga", 0.5151, 0.4951, 0.5594], ["Ga", 0.6697, 0.8364, 0.5605], ["Ga", 0.493, 0.9869, 0.5589], ["Ga", 0.6725, 0.3295, 0.5552], ["Ga", 0.8442, 0.6753, 0.5597], ["Ga", 0.8451, 0.1846, 0.5589], ["N", 0.1575, 0.657, 0.5479], ["N", 0.3326, 0.9933, 0.5444], ["N", 0.1741, 0.1662, 0.5439], ["N", 0.3465, 0.5017, 0.5462], ["N", 0.4963, 0.8232, 0.5464], ["N", 0.4987, 0.321, 0.5461], ["N", 0.6746, 0.6704, 0.5466], ["N", 0.8288, 0.0072, 0.5455], ["N", 0.6626, 0.1579, 0.5458], ["N", 0.8326, 0.5029, 0.5452], ["N", 0.0007, 0.846, 0.5447], ["N", 0.0118, 0.3364, 0.5427], ["Ga", 0.1661, 0.6629, 0.5066], ["Ga", 0.3357, 0.0015, 0.5054], ["Ga", 0.1673, 0.164, 0.505], ["Ga", 0.3379, 0.5033, 0.506], ["Ga", 0.5003, 0.8319, 0.5073], ["Ga", 0.4991, 0.3318, 0.5065], ["Ga", 0.6681, 0.6681, 0.5073], ["Ga", 0.8315, 0.0004, 0.5067], ["Ga", 0.6659, 0.1643, 0.5062], ["Ga", 0.8336, 0.5015, 0.506], ["Ga", 0.9975, 0.8347, 0.5055], ["Ga", 0.9993, 0.333, 0.5044], ["N", 0.0, 0.5, 0.4935], ["N", 0.1667, 0.8333, 0.4935], ["N", 0.0, 0.0, 0.4935], ["N", 0.1667, 0.3333, 0.4935], ["N", 0.3333, 0.6667, 0.4935], ["N", 0.3333, 0.1667, 0.4935], ["N", 0.5, 0.5, 0.4935], ["N", 0.6667, 0.8333, 0.4935], ["N", 0.5, 0.0, 0.4935], ["N", 0.6667, 0.3333, 0.4935], ["N", 0.8333, 0.6667, 0.4935], ["N", 0.8333, 0.1667, 0.4935], ["Ga", 0.0, 0.5, 0.4546], ["Ga", 0.1667, 0.8333, 0.4546], ["Ga", 0.0, 0.0, 0.4546], ["Ga", 0.1667, 0.3333, 0.4546], ["Ga", 0.3333, 0.6667, 0.4546], ["Ga", 0.3333, 0.1667, 0.4546], ["Ga", 0.5, 0.5, 0.4546], ["Ga", 0.6667, 0.8333, 0.4546], ["Ga", 0.5, 0.0, 0.4546], ["Ga", 0.6667, 0.3333, 0.4546], ["Ga", 0.8333, 0.6667, 0.4546], ["Ga", 0.8333, 0.1667, 0.4546], ["N", 0.1667, 0.6667, 0.4418], ["N", 0.3333, 1.0, 0.4418], ["N", 0.1667, 0.1667, 0.4418], ["N", 0.3333, 0.5, 0.4418], ["N", 0.5, 0.8333, 0.4418], ["N", 0.5, 0.3333, 0.4418], ["N", 0.6667, 0.6667, 0.4418], ["N", 0.8333, 1.0, 0.4418], ["N", 0.6667, 0.1667, 0.4418], ["N", 0.8333, 0.5, 0.4418], ["N", 0.0, 0.8333, 0.4418], ["N", 1.0, 0.3333, 0.4418], ["Ga", 0.1667, 0.6667, 0.4029], ["Ga", 0.3333, 1.0, 0.4029], ["Ga", 0.1667, 0.1667, 0.4029], ["Ga", 0.3333, 0.5, 0.4029], ["Ga", 0.5, 0.8333, 0.4029], ["Ga", 0.5, 0.3333, 0.4029], ["Ga", 0.6667, 0.6667, 0.4029], ["Ga", 0.8333, 1.0, 0.4029], ["Ga", 0.6667, 0.1667, 0.4029], ["Ga", 0.8333, 0.5, 0.4029], ["Ga", 0.0, 0.8333, 0.4029], ["Ga", 1.0, 0.3333, 0.4029], ["N", 0.0, 0.5, 0.3902], ["N", 0.1667, 0.8333, 0.3902], ["N", 0.0, 0.0, 0.3902], ["N", 0.1667, 0.3333, 0.3902], ["N", 0.3333, 0.6667, 0.3902], ["N", 0.3333, 0.1667, 0.3902], ["N", 0.5, 0.5, 0.3902], ["N", 0.6667, 0.8333, 0.3902], ["N", 0.5, 0.0, 0.3902], ["N", 0.6667, 0.3333, 0.3902], ["N", 0.8333, 0.6667, 0.3902], ["N", 0.8333, 0.1667, 0.3902], ["Ga", 0.0, 0.5, 0.3513], ["Ga", 0.1667, 0.8333, 0.3513], ["Ga", 0.0, 0.0, 0.3513], ["Ga", 0.1667, 0.3333, 0.3513], ["Ga", 0.3333, 0.6667, 0.3513], ["Ga", 0.3333, 0.1667, 0.3513], ["Ga", 0.5, 0.5, 0.3513], ["Ga", 0.6667, 0.8333, 0.3513], ["Ga", 0.5, 0.0, 0.3513], ["Ga", 0.6667, 0.3333, 0.3513], ["Ga", 0.8333, 0.6667, 0.3513], ["Ga", 0.8333, 0.1667, 0.3513], ["N", 0.1667, 0.6667, 0.3386], ["N", 0.3333, 1.0, 0.3386], ["N", 0.1667, 0.1667, 0.3386], ["N", 0.3333, 0.5, 0.3386], ["N", 0.5, 0.8333, 0.3386], ["N", 0.5, 0.3333, 0.3386], ["N", 0.6667, 0.6667, 0.3386], ["N", 0.8333, 1.0, 0.3386], ["N", 0.6667, 0.1667, 0.3386], ["N", 0.8333, 0.5, 0.3386], ["N", 0.0, 0.8333, 0.3386], ["N", 1.0, 0.3333, 0.3386], ["H", 0.3333, 1.0, 0.3183], ["H", 0.1667, 0.1667, 0.3183], ["H", 0.3333, 0.5, 0.3183], ["H", 0.5, 0.8333, 0.3183], ["H", 0.6667, 0.6667, 0.3183], ["H", 0.6667, 0.1667, 0.3183], ["H", 0.8333, 0.5, 0.3183], ["H", 0.0, 0.8333, 0.3183], ["H", 1.0, 0.3333, 0.3183], ["Ga", 0.9966, 0.4973, 0.0066], ["Ga", 0.1651, 0.8384, 1.0], ["Ga", 0.9969, 0.9954, 0.9985], ["Ga", 0.1756, 0.3312, 0.999], ["Ga", 0.331, 0.6724, 0.9942], ["Ga", 0.3541, 0.1639, 0.0002], ["Ga", 0.5, 0.5051, 0.0083], ["Ga", 0.665, 0.8409, 0.9981], ["Ga", 0.5036, 0.0198, 0.0012], ["Ga", 0.6505, 0.3143, 0.9995], ["Ga", 0.8234, 0.6556, 0.9972], ["Ga", 0.8393, 0.1785, 0.9964], ["N", 0.1642, 0.6683, 0.0117], ["N", 0.3292, 0.9943, 0.0154], ["N", 0.1751, 0.1619, 0.0104], ["N", 0.3323, 0.5065, 0.012], ["N", 0.4965, 0.8399, 0.0102], ["N", 0.5016, 0.3396, 0.0146], ["N", 0.6673, 0.674, 0.0126], ["N", 0.8354, 0.0066, 0.0108], ["N", 0.6765, 0.1688, 0.0146], ["N", 0.8235, 0.4888, 0.012], ["N", 0.9904, 0.8254, 0.0116], ["N", 0.01, 0.3352, 0.0124], ["Ga", 0.1688, 0.6691, 0.0515], ["Ga", 0.3329, 0.9989, 0.053], ["Ga", 0.1678, 0.1651, 0.0507], ["Ga", 0.3305, 0.5012, 0.0519], ["Ga", 0.4993, 0.8343, 0.0502], ["Ga", 0.5001, 0.3322, 0.0533], ["Ga", 0.6696, 0.6705, 0.0522], ["Ga", 0.8335, 0.0015, 0.0504], ["Ga", 0.6686, 0.1666, 0.0523], ["Ga", 0.8303, 0.4987, 0.0518], ["Ga", 0.9989, 0.8326, 0.0508], ["Ga", 0.0002, 0.3309, 0.0519], ["N", 0.0, 0.5, 0.0644], ["N", 0.1667, 0.8333, 0.0644], ["N", 0.0, 0.0, 0.0644], ["N", 0.1667, 0.3333, 0.0644], ["N", 0.3333, 0.6667, 0.0644], ["N", 0.3333, 0.1667, 0.0644], ["N", 0.5, 0.5, 0.0644], ["N", 0.6667, 0.8333, 0.0644], ["N", 0.5, 0.0, 0.0644], ["N", 0.6667, 0.3333, 0.0644], ["N", 0.8333, 0.6667, 0.0644], ["N", 0.8333, 0.1667, 0.0644], ["Ga", 0.0, 0.5, 0.1033], ["Ga", 0.1667, 0.8333, 0.1033], ["Ga", 0.0, 0.0, 0.1033], ["Ga", 0.1667, 0.3333, 0.1033], ["Ga", 0.3333, 0.6667, 0.1033], ["Ga", 0.3333, 0.1667, 0.1033], ["Ga", 0.5, 0.5, 0.1033], ["Ga", 0.6667, 0.8333, 0.1033], ["Ga", 0.5, 0.0, 0.1033], ["Ga", 0.6667, 0.3333, 0.1033], ["Ga", 0.8333, 0.6667, 0.1033], ["Ga", 0.8333, 0.1667, 0.1033], ["N", 0.1667, 0.6667, 0.116], ["N", 0.3333, 1.0, 0.116], ["N", 0.1667, 0.1667, 0.116], ["N", 0.3333, 0.5, 0.116], ["N", 0.5, 0.8333, 0.116], ["N", 0.5, 0.3333, 0.116], ["N", 0.6667, 0.6667, 0.116], ["N", 0.8333, 1.0, 0.116], ["N", 0.6667, 0.1667, 0.116], ["N", 0.8333, 0.5, 0.116], ["N", 0.0, 0.8333, 0.116], ["N", 1.0, 0.3333, 0.116], ["Ga", 0.1667, 0.6667, 0.1549], ["Ga", 0.3333, 1.0, 0.1549], ["Ga", 0.1667, 0.1667, 0.1549], ["Ga", 0.3333, 0.5, 0.1549], ["Ga", 0.5, 0.8333, 0.1549], ["Ga", 0.5, 0.3333, 0.1549], ["Ga", 0.6667, 0.6667, 0.1549], ["Ga", 0.8333, 1.0, 0.1549], ["Ga", 0.6667, 0.1667, 0.1549], ["Ga", 0.8333, 0.5, 0.1549], ["Ga", 0.0, 0.8333, 0.1549], ["Ga", 1.0, 0.3333, 0.1549], ["N", 0.0, 0.5, 0.1676], ["N", 0.1667, 0.8333, 0.1676], ["N", 0.0, 0.0, 0.1676], ["N", 0.1667, 0.3333, 0.1676], ["N", 0.3333, 0.6667, 0.1676], ["N", 0.3333, 0.1667, 0.1676], ["N", 0.5, 0.5, 0.1676], ["N", 0.6667, 0.8333, 0.1676], ["N", 0.5, 0.0, 0.1676], ["N", 0.6667, 0.3333, 0.1676], ["N", 0.8333, 0.6667, 0.1676], ["N", 0.8333, 0.1667, 0.1676], ["Ga", 0.0, 0.5, 0.2065], ["Ga", 0.1667, 0.8333, 0.2065], ["Ga", 0.0, 0.0, 0.2065], ["Ga", 0.1667, 0.3333, 0.2065], ["Ga", 0.3333, 0.6667, 0.2065], ["Ga", 0.3333, 0.1667, 0.2065], ["Ga", 0.5, 0.5, 0.2065], ["Ga", 0.6667, 0.8333, 0.2065], ["Ga", 0.5, 0.0, 0.2065], ["Ga", 0.6667, 0.3333, 0.2065], ["Ga", 0.8333, 0.6667, 0.2065], ["Ga", 0.8333, 0.1667, 0.2065], ["N", 0.1667, 0.6667, 0.2193], ["N", 0.3333, 1.0, 0.2193], ["N", 0.1667, 0.1667, 0.2193], ["N", 0.3333, 0.5, 0.2193], ["N", 0.5, 0.8333, 0.2193], ["N", 0.5, 0.3333, 0.2193], ["N", 0.6667, 0.6667, 0.2193], ["N", 0.8333, 1.0, 0.2193], ["N", 0.6667, 0.1667, 0.2193], ["N", 0.8333, 0.5, 0.2193], ["N", 0.0, 0.8333, 0.2193], ["N", 1.0, 0.3333, 0.2193], ["H", 0.3333, 1.0, 0.2395], ["H", 0.1667, 0.1667, 0.2395], ["H", 0.3333, 0.5, 0.2395], ["H", 0.5, 0.8333, 0.2395], ["H", 0.6667, 0.6667, 0.2395], ["H", 0.6667, 0.1667, 0.2395], ["H", 0.8333, 0.5, 0.2395], ["H", 0.0, 0.8333, 0.2395], ["H", 1.0, 0.3333, 0.2395], ["La", 0.7107, 0.6265, 0.6887], ["La", 0.7237, 0.3105, 0.934], ["O", 0.138, 0.0916, 0.8014], ["La", 0.6874, 0.1088, 0.6155], ["O", 0.2227, 0.4451, 0.9019], ["O", 0.8096, 0.4723, 0.6756], ["O", 0.7272, 0.5879, 0.7387], ["O", 0.9535, 0.5433, 0.9211], ["N", 0.7403, 0.0686, 0.6577], ["O", 0.1861, 0.8855, 0.9642], ["La", 0.5538, 0.8394, 0.8132], ["La", 0.9397, 0.0987, 0.681], ["O", 0.7883, 0.3163, 0.7563], ["N", 0.0689, 0.5744, 0.6368], ["La", 0.4936, 0.3408, 0.871], ["O", 0.9623, 0.7671, 0.857], ["La", 0.9044, 0.0831, 0.8074], ["La", 0.3532, 0.6445, 0.7421], ["O", 0.6246, 0.2623, 0.6345], ["N", 0.771, 0.8678, 0.7028], ["O", 0.8836, 0.0699, 0.7598], ["O", 0.5569, 0.4794, 0.5942], ["La", 0.9219, 0.5229, 0.8734], ["O", 0.5388, 0.0345, 0.7072], ["La", 0.251, 0.8015, 0.6178], ["La", 0.3124, 0.1746, 0.6356], ["N", 0.0698, 0.3387, 0.6983], ["O", 0.2842, 0.3449, 0.852], ["N", 0.3934, 0.1088, 0.7577], ["La", 0.4968, 0.375, 0.7453], ["N", 0.1463, 0.6032, 0.8563], ["O", 0.9083, 0.5946, 0.7997], ["La", 0.2693, 0.3564, 0.8038], ["N", 0.1269, 0.5642, 0.7595], ["O", 0.763, 0.808, 0.8116], ["La", 0.904, 0.891, 0.6196], ["O", 0.5205, 0.6376, 0.6668], ["N", 0.8317, 0.0453, 0.8545], ["La", 0.6336, 0.2417, 0.6791], ["O", 0.658, 0.8335, 0.9613], ["La", 0.1485, 0.6016, 0.8074], ["O", 0.9815, 0.8431, 0.7645], ["La", 0.6052, 0.0774, 0.7526], ["O", 0.5505, 0.8346, 0.7639], ["La", 0.6555, 0.1056, 0.8686], ["La", 0.3512, 0.5856, 0.866], ["La", 0.8136, 0.0259, 0.9359], ["O", 0.5681, 0.3983, 0.914], ["O", 0.4992, 0.3711, 0.7958], ["La", 0.8025, 0.3337, 0.8039], ["O", 0.2282, 0.886, 0.9102], ["O", 0.1999, 0.3261, 0.9623], ["La", 0.9851, 0.7594, 0.9356], ["O", 0.4811, 0.5575, 0.7215], ["O", 0.9954, 0.9981, 0.9612], ["La", 0.1645, 0.0763, 0.7541], ["O", 0.2823, 0.097, 0.5946], ["O", 0.4261, 0.1061, 0.8568], ["N", 0.8698, 0.3311, 0.588], ["N", 0.3146, 0.7163, 0.6987], ["La", 0.7612, 0.8271, 0.7485], ["La", 0.3863, 0.9012, 0.9408], ["La", 0.1974, 0.1462, 0.9413], ["O", 0.4696, 0.3181, 0.6895], ["La", 0.0464, 0.2512, 0.8744], ["O", 0.4738, 0.8451, 0.8587], ["O", 0.7614, 0.6712, 0.6422], ["La", 0.6115, 0.6133, 0.939], ["O", 0.0773, 0.0569, 0.6506], ["La", 0.5149, 0.6177, 0.6209], ["O", 0.0519, 0.7374, 0.7084], ["La", 0.1234, 0.4693, 0.9385], ["O", 0.7889, 0.7823, 0.9142], ["La", 0.0573, 0.5492, 0.6845], ["N", 0.2556, 0.3231, 0.7554], ["O", 0.8656, 0.2936, 0.8887], ["La", 0.017, 0.8403, 0.8112], ["N", 0.8477, 0.2304, 0.96], ["La", 0.5714, 0.8608, 0.6832], ["O", 0.0435, 0.1224, 0.911], ["O", 0.4719, 0.9653, 0.5954], ["La", 0.789, 0.8201, 0.8686], ["La", 0.0216, 0.3207, 0.7478], ["O", 0.2385, 0.8645, 0.8157], ["O", 0.319, 0.9574, 0.6532], ["La", 0.6781, 0.5533, 0.8185], ["La", 0.8164, 0.507, 0.6254], ["O", 0.3651, 0.6057, 0.8129], ["O", 0.5864, 0.5971, 0.8581], ["N", 0.7837, 0.608, 0.9611], ["N", 0.0184, 0.3273, 0.8054], ["La", 0.4156, 0.1101, 0.8074], ["O", 0.2963, 0.3909, 0.6388], ["N", 0.7047, 0.3884, 0.8455], ["N", 0.4995, 0.1647, 0.9733], ["N", 0.3086, 0.6718, 0.9571], ["La", 0.259, 0.8611, 0.8651], ["La", 0.1201, 0.4181, 0.617], ["La", 0.9463, 0.6216, 0.7489], ["O", 0.9907, 0.0802, 0.5918], ["O", 0.6854, 0.8401, 0.5976], ["O", 0.616, 0.0655, 0.9158], ["La", 0.2831, 0.9065, 0.6991], ["La", 0.3287, 0.4343, 0.6864], ["N", 0.6194, 0.0834, 0.8036], ["O", 0.9189, 0.7067, 0.5941], ["N", 0.3036, 0.6262, 0.5994]]}, "structure_after_r2scan": {"lattice_angstrom": [[9.567, 5.524, 0.0], [-9.567, 5.524, 0.0], [0.0, 0.0, 50.298]], "sites_fractional": [["Ga", 0.9788, 0.4819, 0.5599], ["Ga", 0.1601, 0.8332, 0.5508], ["Ga", 0.0003, 0.0262, 0.5567], ["Ga", 0.1745, 0.3354, 0.5511], ["Ga", 0.3279, 0.6555, 0.5625], ["Ga", 0.328, 0.1549, 0.5593], ["Ga", 0.5181, 0.4922, 0.5598], ["Ga", 0.6655, 0.8324, 0.5593], ["Ga", 0.4899, 0.9843, 0.5587], ["Ga", 0.6854, 0.3262, 0.5592], ["Ga", 0.8449, 0.6748, 0.5592], ["Ga", 0.8531, 0.1766, 0.5623], ["N", 0.1564, 0.6595, 0.5476], ["N", 0.3319, 0.9947, 0.544], ["N", 0.1741, 0.1701, 0.5431], ["N", 0.3473, 0.4994, 0.5463], ["N", 0.492, 0.8195, 0.5462], ["N", 0.5048, 0.319, 0.5473], ["N", 0.6739, 0.6679, 0.5464], ["N", 0.825, 0.998, 0.5441], ["N", 0.664, 0.1511, 0.5466], ["N", 0.8317, 0.5048, 0.5443], ["N", 0.0007, 0.8496, 0.5451], ["N", 0.0088, 0.3376, 0.5439], ["Ga", 0.1655, 0.6632, 0.5069], ["Ga", 0.3357, 0.0016, 0.5055], ["Ga", 0.1676, 0.1656, 0.5048], ["Ga", 0.3379, 0.5026, 0.5066], ["Ga", 0.4996, 0.8317, 0.5074], ["Ga", 0.5012, 0.3313, 0.5076], ["Ga", 0.6679, 0.6676, 0.5074], ["Ga", 0.8304, 0.9997, 0.5064], ["Ga", 0.6663, 0.1636, 0.5076], ["Ga", 0.8325, 0.5007, 0.5061], ["Ga", 0.9973, 0.8351, 0.5058], ["Ga", 0.9986, 0.3328, 0.5054], ["N", 0.0, 0.5, 0.4935], ["N", 0.1667, 0.8333, 0.4935], ["N", 0.0, 0.0, 0.4935], ["N", 0.1667, 0.3333, 0.4935], ["N", 0.3333, 0.6667, 0.4935], ["N", 0.3333, 0.1667, 0.4935], ["N", 0.5, 0.5, 0.4935], ["N", 0.6667, 0.8333, 0.4935], ["N", 0.5, 0.0, 0.4935], ["N", 0.6667, 0.3333, 0.4935], ["N", 0.8333, 0.6667, 0.4935], ["N", 0.8333, 0.1667, 0.4935], ["Ga", 0.0, 0.5, 0.4546], ["Ga", 0.1667, 0.8333, 0.4546], ["Ga", 0.0, 0.0, 0.4546], ["Ga", 0.1667, 0.3333, 0.4546], ["Ga", 0.3333, 0.6667, 0.4546], ["Ga", 0.3333, 0.1667, 0.4546], ["Ga", 0.5, 0.5, 0.4546], ["Ga", 0.6667, 0.8333, 0.4546], ["Ga", 0.5, 0.0, 0.4546], ["Ga", 0.6667, 0.3333, 0.4546], ["Ga", 0.8333, 0.6667, 0.4546], ["Ga", 0.8333, 0.1667, 0.4546], ["N", 0.1667, 0.6667, 0.4418], ["N", 0.3333, 1.0, 0.4418], ["N", 0.1667, 0.1667, 0.4418], ["N", 0.3333, 0.5, 0.4418], ["N", 0.5, 0.8333, 0.4418], ["N", 0.5, 0.3333, 0.4418], ["N", 0.6667, 0.6667, 0.4418], ["N", 0.8333, 1.0, 0.4418], ["N", 0.6667, 0.1667, 0.4418], ["N", 0.8333, 0.5, 0.4418], ["N", 0.0, 0.8333, 0.4418], ["N", 1.0, 0.3333, 0.4418], ["Ga", 0.1667, 0.6667, 0.4029], ["Ga", 0.3333, 1.0, 0.4029], ["Ga", 0.1667, 0.1667, 0.4029], ["Ga", 0.3333, 0.5, 0.4029], ["Ga", 0.5, 0.8333, 0.4029], ["Ga", 0.5, 0.3333, 0.4029], ["Ga", 0.6667, 0.6667, 0.4029], ["Ga", 0.8333, 1.0, 0.4029], ["Ga", 0.6667, 0.1667, 0.4029], ["Ga", 0.8333, 0.5, 0.4029], ["Ga", 0.0, 0.8333, 0.4029], ["Ga", 1.0, 0.3333, 0.4029], ["N", 0.0, 0.5, 0.3902], ["N", 0.1667, 0.8333, 0.3902], ["N", 0.0, 0.0, 0.3902], ["N", 0.1667, 0.3333, 0.3902], ["N", 0.3333, 0.6667, 0.3902], ["N", 0.3333, 0.1667, 0.3902], ["N", 0.5, 0.5, 0.3902], ["N", 0.6667, 0.8333, 0.3902], ["N", 0.5, 0.0, 0.3902], ["N", 0.6667, 0.3333, 0.3902], ["N", 0.8333, 0.6667, 0.3902], ["N", 0.8333, 0.1667, 0.3902], ["Ga", 0.0, 0.5, 0.3513], ["Ga", 0.1667, 0.8333, 0.3513], ["Ga", 0.0, 0.0, 0.3513], ["Ga", 0.1667, 0.3333, 0.3513], ["Ga", 0.3333, 0.6667, 0.3513], ["Ga", 0.3333, 0.1667, 0.3513], ["Ga", 0.5, 0.5, 0.3513], ["Ga", 0.6667, 0.8333, 0.3513], ["Ga", 0.5, 0.0, 0.3513], ["Ga", 0.6667, 0.3333, 0.3513], ["Ga", 0.8333, 0.6667, 0.3513], ["Ga", 0.8333, 0.1667, 0.3513], ["N", 0.1667, 0.6667, 0.3386], ["N", 0.3333, 1.0, 0.3386], ["N", 0.1667, 0.1667, 0.3386], ["N", 0.3333, 0.5, 0.3386], ["N", 0.5, 0.8333, 0.3386], ["N", 0.5, 0.3333, 0.3386], ["N", 0.6667, 0.6667, 0.3386], ["N", 0.8333, 1.0, 0.3386], ["N", 0.6667, 0.1667, 0.3386], ["N", 0.8333, 0.5, 0.3386], ["N", 0.0, 0.8333, 0.3386], ["N", 1.0, 0.3333, 0.3386], ["H", 0.3333, 1.0, 0.3183], ["H", 0.1667, 0.1667, 0.3183], ["H", 0.3333, 0.5, 0.3183], ["H", 0.5, 0.8333, 0.3183], ["H", 0.6667, 0.6667, 0.3183], ["H", 0.6667, 0.1667, 0.3183], ["H", 0.8333, 0.5, 0.3183], ["H", 0.0, 0.8333, 0.3183], ["H", 1.0, 0.3333, 0.3183], ["Ga", 0.9948, 0.4957, 0.0055], ["Ga", 0.1618, 0.8349, 0.0009], ["Ga", 0.0017, 0.0022, 0.9964], ["Ga", 0.1745, 0.3345, 0.9985], ["Ga", 0.3337, 0.6776, 0.9935], ["Ga", 0.351, 0.1628, 0.9989], ["Ga", 0.5005, 0.5055, 0.0079], ["Ga", 0.6663, 0.8431, 0.9985], ["Ga", 0.5028, 0.02, 0.0018], ["Ga", 0.6498, 0.3142, 0.999], ["Ga", 0.821, 0.6569, 0.9969], ["Ga", 0.8392, 0.1819, 0.9965], ["N", 0.1633, 0.6661, 0.0119], ["N", 0.3272, 0.9944, 0.0154], ["N", 0.1759, 0.1659, 0.0102], ["N", 0.3335, 0.5086, 0.0116], ["N", 0.4976, 0.8419, 0.0108], ["N", 0.5002, 0.339, 0.0142], ["N", 0.6665, 0.6751, 0.013], ["N", 0.8385, 0.0096, 0.0105], ["N", 0.6759, 0.17, 0.0149], ["N", 0.8235, 0.4906, 0.0119], ["N", 0.9891, 0.8293, 0.0113], ["N", 0.0094, 0.3358, 0.0129], ["Ga", 0.1683, 0.6683, 0.0512], ["Ga", 0.3326, 0.9993, 0.0527], ["Ga", 0.1679, 0.1653, 0.05], ["Ga", 0.3305, 0.5014, 0.0513], ["Ga", 0.4992, 0.8344, 0.0501], ["Ga", 0.4998, 0.332, 0.0527], ["Ga", 0.6695, 0.6706, 0.052], ["Ga", 0.8346, 0.0022, 0.0498], ["Ga", 0.6685, 0.1668, 0.0523], ["Ga", 0.8303, 0.4988, 0.0513], ["Ga", 0.998, 0.8334, 0.0503], ["Ga", 0.0004, 0.3313, 0.0517], ["N", 0.0, 0.5, 0.0644], ["N", 0.1667, 0.8333, 0.0644], ["N", 0.0, 0.0, 0.0644], ["N", 0.1667, 0.3333, 0.0644], ["N", 0.3333, 0.6667, 0.0644], ["N", 0.3333, 0.1667, 0.0644], ["N", 0.5, 0.5, 0.0644], ["N", 0.6667, 0.8333, 0.0644], ["N", 0.5, 0.0, 0.0644], ["N", 0.6667, 0.3333, 0.0644], ["N", 0.8333, 0.6667, 0.0644], ["N", 0.8333, 0.1667, 0.0644], ["Ga", 0.0, 0.5, 0.1033], ["Ga", 0.1667, 0.8333, 0.1033], ["Ga", 0.0, 0.0, 0.1033], ["Ga", 0.1667, 0.3333, 0.1033], ["Ga", 0.3333, 0.6667, 0.1033], ["Ga", 0.3333, 0.1667, 0.1033], ["Ga", 0.5, 0.5, 0.1033], ["Ga", 0.6667, 0.8333, 0.1033], ["Ga", 0.5, 0.0, 0.1033], ["Ga", 0.6667, 0.3333, 0.1033], ["Ga", 0.8333, 0.6667, 0.1033], ["Ga", 0.8333, 0.1667, 0.1033], ["N", 0.1667, 0.6667, 0.116], ["N", 0.3333, 1.0, 0.116], ["N", 0.1667, 0.1667, 0.116], ["N", 0.3333, 0.5, 0.116], ["N", 0.5, 0.8333, 0.116], ["N", 0.5, 0.3333, 0.116], ["N", 0.6667, 0.6667, 0.116], ["N", 0.8333, 1.0, 0.116], ["N", 0.6667, 0.1667, 0.116], ["N", 0.8333, 0.5, 0.116], ["N", 0.0, 0.8333, 0.116], ["N", 1.0, 0.3333, 0.116], ["Ga", 0.1667, 0.6667, 0.1549], ["Ga", 0.3333, 1.0, 0.1549], ["Ga", 0.1667, 0.1667, 0.1549], ["Ga", 0.3333, 0.5, 0.1549], ["Ga", 0.5, 0.8333, 0.1549], ["Ga", 0.5, 0.3333, 0.1549], ["Ga", 0.6667, 0.6667, 0.1549], ["Ga", 0.8333, 1.0, 0.1549], ["Ga", 0.6667, 0.1667, 0.1549], ["Ga", 0.8333, 0.5, 0.1549], ["Ga", 0.0, 0.8333, 0.1549], ["Ga", 1.0, 0.3333, 0.1549], ["N", 0.0, 0.5, 0.1676], ["N", 0.1667, 0.8333, 0.1676], ["N", 0.0, 0.0, 0.1676], ["N", 0.1667, 0.3333, 0.1676], ["N", 0.3333, 0.6667, 0.1676], ["N", 0.3333, 0.1667, 0.1676], ["N", 0.5, 0.5, 0.1676], ["N", 0.6667, 0.8333, 0.1676], ["N", 0.5, 0.0, 0.1676], ["N", 0.6667, 0.3333, 0.1676], ["N", 0.8333, 0.6667, 0.1676], ["N", 0.8333, 0.1667, 0.1676], ["Ga", 0.0, 0.5, 0.2065], ["Ga", 0.1667, 0.8333, 0.2065], ["Ga", 0.0, 0.0, 0.2065], ["Ga", 0.1667, 0.3333, 0.2065], ["Ga", 0.3333, 0.6667, 0.2065], ["Ga", 0.3333, 0.1667, 0.2065], ["Ga", 0.5, 0.5, 0.2065], ["Ga", 0.6667, 0.8333, 0.2065], ["Ga", 0.5, 0.0, 0.2065], ["Ga", 0.6667, 0.3333, 0.2065], ["Ga", 0.8333, 0.6667, 0.2065], ["Ga", 0.8333, 0.1667, 0.2065], ["N", 0.1667, 0.6667, 0.2193], ["N", 0.3333, 1.0, 0.2193], ["N", 0.1667, 0.1667, 0.2193], ["N", 0.3333, 0.5, 0.2193], ["N", 0.5, 0.8333, 0.2193], ["N", 0.5, 0.3333, 0.2193], ["N", 0.6667, 0.6667, 0.2193], ["N", 0.8333, 1.0, 0.2193], ["N", 0.6667, 0.1667, 0.2193], ["N", 0.8333, 0.5, 0.2193], ["N", 0.0, 0.8333, 0.2193], ["N", 1.0, 0.3333, 0.2193], ["H", 0.3333, 1.0, 0.2395], ["H", 0.1667, 0.1667, 0.2395], ["H", 0.3333, 0.5, 0.2395], ["H", 0.5, 0.8333, 0.2395], ["H", 0.6667, 0.6667, 0.2395], ["H", 0.6667, 0.1667, 0.2395], ["H", 0.8333, 0.5, 0.2395], ["H", 0.0, 0.8333, 0.2395], ["H", 1.0, 0.3333, 0.2395], ["La", 0.7145, 0.6433, 0.6888], ["La", 0.7279, 0.3311, 0.9334], ["O", 0.1234, 0.1056, 0.8006], ["La", 0.6502, 0.1049, 0.6169], ["O", 0.2284, 0.4249, 0.9045], ["O", 0.7811, 0.4659, 0.6722], ["O", 0.7115, 0.6008, 0.7382], ["O", 0.9535, 0.562, 0.9212], ["N", 0.7034, 0.0678, 0.6586], ["O", 0.1741, 0.8664, 0.9653], ["La", 0.5409, 0.8593, 0.8141], ["La", 0.913, 0.0975, 0.6794], ["O", 0.768, 0.3202, 0.7561], ["N", 0.0439, 0.5574, 0.6353], ["La", 0.477, 0.3512, 0.872], ["O", 0.9596, 0.7877, 0.8573], ["La", 0.8864, 0.0948, 0.8065], ["La", 0.3322, 0.6545, 0.7437], ["O", 0.5678, 0.2444, 0.6353], ["N", 0.7587, 0.8764, 0.7026], ["O", 0.9023, 0.0839, 0.7581], ["O", 0.5654, 0.4882, 0.5949], ["La", 0.9047, 0.5388, 0.874], ["O", 0.4941, 0.0281, 0.7067], ["La", 0.2087, 0.7741, 0.6167], ["La", 0.2957, 0.1666, 0.6338], ["N", 0.0482, 0.3358, 0.6964], ["O", 0.2762, 0.3608, 0.8508], ["N", 0.3796, 0.1306, 0.7602], ["La", 0.4806, 0.3939, 0.7456], ["N", 0.1316, 0.6042, 0.8595], ["O", 0.8897, 0.6043, 0.8003], ["La", 0.2543, 0.3736, 0.8036], ["N", 0.1065, 0.5677, 0.7612], ["O", 0.7568, 0.8249, 0.8116], ["La", 0.8928, 0.8888, 0.6171], ["O", 0.5103, 0.6456, 0.6655], ["N", 0.8124, 0.061, 0.8531], ["La", 0.6021, 0.2398, 0.6803], ["O", 0.6618, 0.8405, 0.9621], ["La", 0.1292, 0.6077, 0.81], ["O", 0.9731, 0.8505, 0.763], ["La", 0.5675, 0.0862, 0.753], ["O", 0.5385, 0.8509, 0.764], ["La", 0.6348, 0.1142, 0.8692], ["La", 0.3436, 0.5961, 0.8667], ["La", 0.8022, 0.0342, 0.9358], ["O", 0.5593, 0.3993, 0.9149], ["O", 0.4818, 0.3938, 0.7958], ["La", 0.7815, 0.339, 0.8046], ["O", 0.2168, 0.9164, 0.9114], ["O", 0.1927, 0.3409, 0.9619], ["La", 0.9837, 0.78, 0.9361], ["O", 0.4699, 0.5891, 0.7211], ["O", 0.0054, 0.0159, 0.9591], ["La", 0.1443, 0.0923, 0.7538], ["O", 0.2493, 0.0922, 0.5923], ["O", 0.4077, 0.1168, 0.8591], ["N", 0.8369, 0.3376, 0.5867], ["N", 0.2786, 0.7097, 0.6978], ["La", 0.7471, 0.8373, 0.7486], ["La", 0.3807, 0.9274, 0.9408], ["La", 0.1861, 0.1898, 0.9311], ["O", 0.4605, 0.3381, 0.6943], ["La", 0.023, 0.2729, 0.8697], ["O", 0.4563, 0.8569, 0.8599], ["O", 0.763, 0.6903, 0.6406], ["La", 0.6041, 0.6219, 0.9383], ["O", 0.0446, 0.0606, 0.6458], ["La", 0.5001, 0.6162, 0.6208], ["O", 0.0003, 0.7169, 0.7052], ["La", 0.1319, 0.4935, 0.9369], ["O", 0.7804, 0.7937, 0.9144], ["La", 0.0265, 0.5361, 0.6832], ["N", 0.2398, 0.3447, 0.7543], ["O", 0.847, 0.3099, 0.8888], ["La", 0.0024, 0.8516, 0.81], ["N", 0.8456, 0.2439, 0.9609], ["La", 0.5439, 0.8551, 0.6861], ["O", 0.004, 0.1202, 0.9054], ["O", 0.4472, 0.9537, 0.5946], ["La", 0.7895, 0.846, 0.8692], ["La", 0.006, 0.3287, 0.7455], ["O", 0.2227, 0.8768, 0.8176], ["O", 0.2647, 0.9407, 0.6505], ["La", 0.6607, 0.5682, 0.8197], ["La", 0.7927, 0.5027, 0.6244], ["O", 0.3506, 0.6242, 0.814], ["O", 0.5799, 0.6204, 0.8601], ["N", 0.7727, 0.6081, 0.9612], ["N", 0.9996, 0.3352, 0.8122], ["La", 0.3954, 0.1297, 0.8088], ["O", 0.2889, 0.3877, 0.6384], ["N", 0.6835, 0.3998, 0.8455], ["N", 0.4981, 0.1608, 0.9737], ["N", 0.3177, 0.6879, 0.9565], ["La", 0.2403, 0.8735, 0.8658], ["La", 0.1005, 0.3976, 0.6177], ["La", 0.9254, 0.6232, 0.7498], ["O", 0.9736, 0.1346, 0.5859], ["O", 0.6786, 0.8399, 0.5963], ["O", 0.61, 0.0725, 0.9169], ["La", 0.239, 0.8892, 0.6968], ["La", 0.3177, 0.4458, 0.6869], ["N", 0.5956, 0.0955, 0.8034], ["O", 0.9253, 0.7074, 0.5936], ["N", 0.282, 0.6058, 0.5984]]}, "definitions": "The barrier for holes is the channel's valence edge less the insulator's, and that for electrons is the insulator's conduction edge less the channel's. By our own rule, the glass's valence edge passes over one filled level for every 20 anions, which in oxides usually puts it 0.2 to 0.7 eV under the highest, and with nitrogen can put it further. Its conduction edge passes over up to as many empty levels that are spread over fewer than ten atoms.", "run_times": ["r²SCAN and HSE06 on the channel's crystal (4 atoms): 11 s on 16 vCPUs (Intel Xeon).", "melt, quench and vibrations of the glass with PET-MAD, 6 runs (92 atoms): 809 to 1,671 s each on 4 vCPUs (AMD EPYC, Intel Xeon).", "r²SCAN relaxation of the glass in the DFT code, 6 runs (92 atoms): 412 to 1,314 s each on 16 vCPUs (AMD EPYC).", "levels of the glass in the DFT code, once with HSE06 and twice with dielectric-dependent PBE0, 6 runs (92 atoms): 327 to 481 s each on 16 vCPUs (AMD EPYC).", "melt and quench of the insulator on the channel with PET-MAD, 10 runs (275 atoms): 1,224 to 1,689 s each on 16 vCPUs (AMD EPYC).", "r²SCAN relaxation of the stack in the DFT code, 10 runs (365 atoms): 726 to 2,485 s each on 16 vCPUs (AMD EPYC, Intel Xeon)."]}